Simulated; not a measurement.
{"material": "amorphous Ge₄₀Ga₂₅Se₃₅", "nominal_atomic_percent": {"Ga": 25.0, "Ge": 40.0, "Se": 35.0}, "how_its_cells_were_made": "A learned potential (a NEP) cooled 6 melts of about 100 atoms (starting temperature 1200 K) at 0.7 K/ps, under 0.3 GPa, and another, PET-MAD, annealed them. VASP, in r²SCAN+rVV10 without spin, then relaxed each glass's atoms and volume at 0 K. The melts were cooled under a load, which was chosen to bring six trial glasses near their measured densities. So fast a quench leaves more disorder than a real glass has, and the composition may really crystallise or unmix.", "cell": "Number 3 of 6. One cell's values scatter about the glass's.", "atoms_in_the_cell": {"Ga": 24, "Ge": 39, "Se": 34}, "structure": {"method": "A learned potential's quench, last relaxed in r²SCAN+rVV10 by our DFT code.", "cubic_cell_side_angstrom": 13.329, "positions_angstrom": {"Ga": [[8.14, 4.44, 5.73], [9.67, 11.72, 1.64], [1.17, 6.63, 7.34], [10.54, 9.6, 10.26], [4.09, 9.57, 9.2], [12.77, 2.04, 11.62], [12.37, 13.1, 4.38], [7.52, 9.83, 7.67], [2.14, 2.12, 3.32], [12.99, 10.4, 6.85], [9.45, 0.15, 9.83], [4.11, 3.87, 6.54], [5.06, 4.31, 1.76], [10.15, 3.99, 0.02], [8.77, 5.19, 8.99], [5.51, 0.78, 3.02], [5.22, 12.6, 6.87], [0.11, 7.98, 4.18], [9.5, 7.75, 0.62], [0.3, 4.14, 4.95], [10.54, 5.39, 3.8], [0.45, 4.93, 12.31], [5.44, 6.47, 7.82], [4.94, 2.37, 9.98]], "Ge": [[1.4, 12.82, 0.68], [10.07, 0.27, 7.33], [12.71, 9.52, 13.08], [5.8, 10.74, 10.56], [3.63, 6.73, 12.16], [6.32, 10.67, 3.05], [1.97, 10.39, 6.08], [2.57, 11.17, 3.79], [0.52, 11.48, 10.48], [3.3, 11.45, 7.86], [12.32, 12.72, 6.77], [7.08, 1.98, 12.91], [6.42, 12.58, 4.67], [0.47, 11.81, 2.76], [4.88, 4.71, 11.06], [5.58, 0.28, 0.52], [9.65, 11.51, 11.38], [1.61, 9.85, 11.94], [10.45, 6.75, 7.9], [1.87, 12.98, 9.14], [0.36, 7.55, 9.45], [13.04, 13.04, 12.21], [11.34, 11.66, 13.2], [7.72, 8.71, 3.82], [2.55, 8.14, 10.48], [8.72, 12.57, 5.47], [7.25, 11.75, 1.06], [7.51, 10.52, 12.28], [4.17, 10.19, 1.98], [11.1, 7.97, 12.1], [4.54, 12.4, 11.8], [3.17, 0.99, 10.89], [12.19, 6.1, 10.92], [10.15, 4.59, 10.94], [12.66, 9.77, 9.14], [4.91, 7.98, 0.69], [3.07, 11.15, 0.01], [10.59, 2.73, 6.98], [3.1, 1.17, 0.1]], "Se": [[6.42, 4.35, 13.01], [9.74, 3.16, 4.39], [11.78, 8.88, 5.48], [12.88, 5.78, 3.2], [10.07, 13.18, 3.54], [8.19, 3.15, 7.73], [13.09, 2.13, 3.62], [9.78, 9.31, 2.45], [6.2, 3.0, 3.34], [2.25, 7.91, 5.43], [5.38, 8.78, 7.16], [0.33, 9.43, 2.09], [0.52, 1.02, 7.7], [2.71, 4.15, 4.59], [7.25, 1.73, 10.55], [10.91, 2.38, 10.08], [7.26, 8.12, 12.89], [2.82, 3.26, 1.25], [4.61, 1.81, 7.59], [8.76, 8.4, 9.11], [3.31, 0.25, 4.22], [5.88, 5.35, 5.72], [9.2, 1.81, 0.54], [3.26, 5.43, 8.23], [6.55, 6.14, 9.91], [1.85, 6.31, 0.35], [8.85, 10.13, 5.7], [12.49, 3.34, 0.39], [1.37, 3.22, 10.76], [12.94, 4.82, 7.04], [7.0, 11.95, 8.73], [9.35, 6.54, 5.62], [9.22, 5.57, 1.73], [5.06, 6.54, 2.56]]}}, "density": {"method": "The volume that VASP's r²SCAN+rVV10 gave after the learned potential's quench.", "known_error": "It was about 4% under the measured density in 32 chalcogenide glasses and films.", "g_per_cm3": 5.04}, "thermal_conductivity": {"method": "Calculated by the harmonic theory of Allen and Feldman, in r²SCAN+rVV10 without spin, by our plane-wave PAW DFT code. That relaxed the cell's atoms again at its volume, to 0.003 eV/Å, and found its force constants by perturbation theory, at 420 eV and Γ. They were interpolated to 4×4×4 wavevectors, with the long-ranged forces of the Born charges. A mode's diffusivity sums its couplings to the others by the heat flux, and we gave that sum's delta function a Gaussian's standard deviation of 0.54 meV, which is four spacings of the lower half of the modes. The modes have Bose–Einstein statistics, and the structure is frozen at every temperature. Anharmonicity, the long free paths of sound waves, any electrons' heat and a film's interfaces are left out.", "known_error": "It usually reads low, and it failed its check on changes. For about 35 chalcogenide glasses and films at room temperature, it gave a median of about 0.75 of the measured value, and 0.6 to 1.15 for eight in ten. Most bulk selenides read about 0.7, as did Ge₂Sb₂Te₅, the best-measured film, while one laboratory's films and two Te-rich glasses mostly read high. It followed the changes among bulk Ge–Ga–Se glasses, but among like tellurides it did worse than assuming none. Other temperatures are unchecked, and many such glasses soften or crystallise below 600 K.", "at_300_k_w_per_m_k": 0.293, "along_x_y_and_z_at_300_k_w_per_m_k": [0.303, 0.279, 0.298], "by_temperature_w_per_m_k": {"100 K": 0.246, "150 K": 0.273, "200 K": 0.284, "250 K": 0.29, "300 K": 0.293, "400 K": 0.297, "500 K": 0.298, "600 K": 0.299}}, "dielectric_response": {"method": "Perturbation theory in r²SCAN+rVV10 by our DFT code, on one shifted k-point, with the ions' part from the harmonic modes at Γ. One soft mode can dominate that part in a cell.", "known_error": "These weren't checked against measurements, and defect levels in a quenched cell's gap can inflate them. In 99 chalcogenide cells the electronic constant was a median 6% above that of a method in VASP, and the static one 9%. In this cell, the program warned that the k-points may be too few for this response.", "electronic_dielectric_constant": 15.7, "static_dielectric_constant": 22.0, "mean_born_charges_e": {"Ga": 2.49, "Ge": 0.42, "Se": -2.25}}, "run_times": ["r²SCAN+rVV10 relaxation, perturbation theory with a field and Allen–Feldman sums in our DFT code (97 atoms): 1,116 s on 16 vCPUs (AMD EPYC)."]}